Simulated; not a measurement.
{"formula": "GdB6", "space_group": "Pm-3m", "property": "relaxed structure and ground state", "method": {"name": "BEEF-vdW", "program": "VASP 6.6.1", "in_general": "The crystal is relaxed with density functional theory in VASP, a plane-wave PAW code, using BEEF-vdW, a nonlocal van der Waals functional that was trained on molecules, solids and surfaces, with spin. DFT starts from a learned potential's guess (PET-MAD or PET-OMat) where that lies near the starting structure, and from the starting structure too where the guess goes far. A few collinear magnetic orders are tried wherever a moment survives, and the relaxation keeps the starting symmetry unless such an order lowers it. All this is at 0 K, for perfectly ordered crystals, without zero-point energy, spin–orbit coupling or a Hubbard U. VASP gives the energies, forces and stresses, and our own optimiser moves the atoms and the cell, with the stress corrected for the finite cutoff."}, "caution": "Some of these results are doubtful; see the notes after them.", "structure": {"cell": {"a": 4.116}, "sites": [["Gd", "1a", 0, 0, 0], ["B", "6f", 0.1989, 0.5, 0.5]], "relaxed_in": "BEEF-vdW", "starting_structure": "a measured one from the Crystallography Open Database", "before_relaxation": {"space_group": "Pm-3m", "cell": {"a": 4.112}, "sites": [["Gd", "1a", 0, 0, 0], ["B", "6f", 0.207, 0.5, 0.5]]}}, "values": {"volume_Å3_per_atom": 9.96, "density_g_per_cm3": 5.29, "formation_energy_eV_per_atom": -0.461, "band_gap_eV": 0.0, "magnetic_order": "antiferromagnetic", "net_spin_moment_μB_per_formula_unit": 0.0, "largest_atomic_spin_moment_μB": 6.76}, "measured": ["Measured at an unlisted temperature: a = 4.112 Å (Comptes Rendus Hebdomadaires des Seances de l'Academie des Sciences 234, 2621, 1952; COD 1009053). The relaxed volume is 0.3% larger. In the measured cell, the relaxed fractional coordinates put every atom within 0.04 Å of its measured place."], "notes_on_the_results": {"notes": ["Relaxed GdB₆: space group Pm-3m, 7 atoms in the primitive cell, 9.96 Å³ per atom, 5.29 g/cm³", "Neighbours: Gd has 24 B at 3.02 Å. B has 5 B (1 at 1.64 and 4 at 1.75 Å) and 4 Gd at 3.02 Å.", "Formation energy: −0.461 eV per atom, from hcp Gd (space group P6_3/mmc, antiferromagnetic in BEEF-vdW, unlike the real metal) and α-rhombohedral B (space group R-3m).", "Magnetism: undecided, since the lowest states are too close to rank with confidence. One has a net moment of 6.7 μB per formula unit, and the results here are for another, which is antiferromagnetic, with no net moment. Spins are opposed in 2/3 of the Gd–Gd pairs at 4.12 Å and in 2/3 at 5.82 Å. The spins form alternating (110) layers, 2.9 Å apart. The moments within atomic spheres, whose radii are about 0.4 of each atom's shortest bond and so grow with it, are Gd ±6.76 μB.", "This is the lowest state found from four collinear starts. On the structure relaxed from parallel spins, rougher runs with fewer k-points give the states these energies in meV per Gd, by the share of Gd–Gd pairs that are opposed: this order (2/3 at 4.12 Å), −2.3; parallel, 0; all at 4.12 Å, +4.1; 1/3 at 4.12 Å, +11.6. With the full k-points, and relaxed only where that promised a gain, this state lies 4.1 meV per Gd below parallel spins. This order promised next to none, so its structure is the one to which the parallel start relaxed.", "Band gap (BEEF-vdW): none, so it is a metal. Its electrons could fill whole bands, but these overlap the next by at least 1.73 eV. The density of states at the Fermi level, averaged over about 0.1 eV, is 0.28 per eV per atom."]}, "run_times": {"this_calculation": ["VASP, BEEF-vdW single point, 9 runs (spin-polarised): from 17 s (7 atoms, 54 k-points, light settings) to 2.9 min (14 atoms, 432 k-points) on 16 vCPUs, summing to 9.0 min.", "The learned potential PET-OMat, finite-difference Hessian to precondition DFT's relaxation (7 atoms): 7 s on 4 vCPUs (AMD EPYC).", "VASP, BEEF-vdW relaxation (7 atoms, 7×7×7 k-mesh, spin-polarised, 3 steps): 66 s on 16 vCPUs (Intel Xeon).", "VASP, BEEF-vdW single point with band energies (14 atoms, 432 k-points, bands at 108 k-points, spin-polarised): 6.0 min on 16 vCPUs (AMD EPYC).", "Together these used 4.3 vCPU-hours."]}}